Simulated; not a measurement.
{"material": "amorphous In₅₇Ga₄₃ oxide", "family": "amorphous oxide semiconductors", "design": {"base": "In", "second": "Ga", "second_percent": 43, "third": null, "third_percent": 0, "fourth": null, "fourth_percent": 0}, "nominal_atomic_percent": {"Ga": 17.2, "In": 22.8, "O": 60.0}, "method": "One cell of this glass, which learned potentials quenched from the melt and DFT then relaxed. One cell's values scatter about the glass's. Springs kept the hot anions from pairing. So fast a quench leaves more disorder than a real glass has, and the composition may really crystallise or unmix. VASP then calculated the cells in r²SCAN+rVV10 at one k-point, without spin. A cell counts as relaxed if no force is over 0.15 eV/Å. A learned potential proposes how the ions follow a strain or a field, and directions in which it slides are pinned. That can leave one cell's modulus a fifth too high. The moduli are Voigt's averages, an upper bound. Neighbours are counted within 1.32 times the cation's usual distance to its three nearest anions, and their means are over the cations. The mean bond length averages each kind of bond's median. The formation energy is from the elements' crystals and molecules, whose runs had their own cutoff and k-meshes, with no correction. The electrons' responses are plain r²SCAN's. ε∞ is from our DFT code, by perturbation theory on a 3×3×3 mesh, with the cells as VASP had relaxed them. The ions' part of κ is VASP's, with Born charges from a finite field at one k-point. The spectrum is VASP's, of independent electrons on a 3×3×3 mesh, with the empty bands raised by HSE06's shift. Tauc's line is fitted where α is 30,000 to 200,000 per cm, and no gap is given where it ends well below the cells' lowest transitions. The index is at 633 nm, from our DFT code's ε∞, with that spectrum's dispersion.", "check_against_measurements": {"summary": "Against measurements on dense films and bulk glasses of oxides and oxynitrides, this method's mean error, and its root-mean-square error in a change, were: density 1% low and 5% (45 cases); Young's modulus 18% low and 21% (29 cases); index 1% high and 3% (34 cases); dielectric constant κ 3% low and 37% (76 cases); Tauc gap 13% low and 23% (31 cases, and 1 with no value). Over amorphous materials of all sorts, they were 1% high and 2% for 50 bond lengths, and 1% high and 13% for 53 coordination numbers. No formation energy or thermal conductivity was compared. Those cases had ε∞ from VASP's finite field at one k-point, so the index and κ with our DFT code's ε∞ haven't been compared with measurements.", "properties": {"density": {"bar": "met", "least_change_taken_as_resolved": "12%"}, "Young's modulus": {"bar": "missed, with an error in a change of 21% (23% among films), against a bar of 11% and 64% for predicting no change", "least_change_taken_as_resolved": "26%"}, "refractive index": {"bar": "missed, with an error in a change of 4.1% among films, against a bar of 3.5% and 19% for predicting no change", "least_change_taken_as_resolved": "7%"}, "dielectric constant κ": {"bar": "missed, with an error in a change of 37% (45% among films), against a bar of 15% and 90% for predicting no change", "least_change_taken_as_resolved": "57%"}, "mean bond length": {"bar": "missed, with an error in a change of 2.7% among films, against a bar of 2% and 22% for predicting no change", "least_change_taken_as_resolved": "4%"}, "mean coordination number": {"bar": "missed, with an error in a change of 13% (15% among films), against a bar of 10% and 69% for predicting no change", "least_change_taken_as_resolved": "17%"}}}, "atoms_in_the_cell": {"Ga": 17, "In": 23, "O": 60}, "density_g_per_cm3": 6.129, "youngs_modulus_gpa": 105.1, "mean_coordination": 5.125, "mean_bond_length_angstrom": 2.051, "formation_energy_ev_per_atom": -1.883, "static_dielectric_constant": 13.933, "refractive_index": 2.06, "bulk_modulus_gpa": 103.005, "shear_modulus_gpa": 39.513, "electronic_dielectric_constant": 4.049, "hse06_gap_between_levels_at_gamma_ev": 2.639, "failures": [], "structure_from_the_learned_potential": {"cubic_cell_side_angstrom": 10.905, "positions_angstrom": {"Ga": [[2.109, 7.284, 6.679], [1.494, 1.081, 6.12], [3.443, 3.312, 4.449], [3.803, 9.793, 6.539], [2.743, 4.315, 8.223], [6.226, 3.033, 10.772], [9.89, 7.928, 8.27], [8.0, 3.519, 2.622], [10.297, 5.754, 1.995], [9.246, 4.495, 10.501], [10.781, 4.967, 7.3], [9.701, 0.024, 6.711], [7.169, 8.14, 6.239], [6.534, 0.399, 5.431], [5.402, 2.84, 7.169], [1.191, 0.803, 0.912], [4.122, 5.832, 10.629]], "In": [[4.905, 4.896, 2.426], [10.147, 8.996, 1.757], [8.732, 0.908, 0.036], [9.028, 0.392, 3.782], [8.241, 2.858, 8.3], [5.496, 1.272, 2.232], [0.335, 2.11, 9.088], [4.524, 8.321, 8.847], [1.37, 9.57, 3.961], [4.92, 8.718, 3.831], [1.14, 9.933, 9.099], [2.153, 6.538, 3.117], [7.38, 6.82, 2.931], [3.531, 1.256, 9.592], [7.13, 5.756, 8.431], [3.748, 9.265, 0.964], [4.719, 5.819, 5.806], [1.723, 3.85, 1.037], [10.162, 7.132, 5.083], [0.143, 3.296, 4.134], [1.279, 6.786, 10.552], [6.407, 10.799, 8.729], [7.443, 8.469, 10.595]], "O": [[7.212, 2.364, 1.377], [6.797, 3.954, 7.404], [4.202, 2.841, 2.874], [8.179, 10.194, 9.715], [10.555, 9.593, 7.602], [5.301, 6.458, 9.303], [5.533, 9.308, 10.412], [8.222, 10.524, 5.702], [6.484, 6.431, 6.529], [0.441, 6.752, 7.594], [0.526, 7.268, 1.703], [10.195, 9.161, 3.926], [4.953, 10.206, 2.304], [8.928, 7.672, 6.61], [3.034, 5.697, 7.041], [9.305, 6.337, 3.454], [9.61, 2.694, 10.261], [1.918, 2.308, 10.526], [4.688, 3.622, 5.721], [5.115, 4.436, 0.416], [4.304, 10.674, 8.221], [6.792, 4.734, 3.304], [1.069, 3.672, 7.866], [10.757, 0.743, 5.295], [3.532, 5.245, 4.126], [1.678, 0.867, 7.959], [5.018, 10.344, 5.256], [8.963, 10.746, 1.786], [8.4, 7.234, 9.224], [9.221, 2.553, 3.609], [0.075, 5.127, 0.13], [6.386, 1.3, 7.018], [4.908, 1.653, 0.194], [5.362, 7.041, 2.407], [2.563, 5.175, 9.82], [0.807, 4.843, 2.872], [1.019, 2.217, 2.135], [1.004, 10.215, 2.001], [10.876, 0.372, 10.421], [4.03, 2.982, 8.401], [8.418, 7.821, 1.339], [2.986, 5.52, 1.412], [9.372, 4.722, 8.448], [2.37, 10.481, 5.524], [6.916, 1.091, 3.806], [1.318, 7.492, 4.963], [2.63, 8.69, 7.855], [2.958, 8.477, 2.918], [3.919, 7.933, 5.743], [10.583, 4.917, 5.51], [2.558, 10.57, 10.682], [3.248, 7.648, 10.617], [9.677, 1.55, 7.716], [6.905, 8.271, 4.423], [8.894, 4.679, 1.454], [7.433, 4.355, 10.033], [7.055, 1.722, 9.609], [0.066, 8.293, 9.89], [6.244, 8.986, 7.597], [1.903, 2.614, 5.133]]}}, "structure_relaxed_by_dft": {"cubic_cell_side_angstrom": 10.905, "positions_angstrom": {"Ga": [[2.115, 7.29, 6.686], [1.478, 1.089, 6.128], [3.43, 3.319, 4.442], [3.796, 9.803, 6.539], [2.752, 4.309, 8.224], [6.219, 3.031, 10.768], [9.892, 7.92, 8.29], [7.992, 3.514, 2.64], [10.29, 5.769, 1.978], [9.235, 4.494, 10.498], [10.788, 4.967, 7.298], [9.691, 10.899, 6.717], [7.182, 8.156, 6.232], [6.54, 0.391, 5.433], [5.412, 2.838, 7.168], [1.201, 0.811, 0.916], [4.122, 5.841, 10.636]], "In": [[4.901, 4.904, 2.425], [10.153, 9.004, 1.721], [8.733, 0.894, 0.028], [9.03, 0.367, 3.773], [8.238, 2.848, 8.29], [5.506, 1.268, 2.23], [0.328, 2.109, 9.094], [4.53, 8.301, 8.833], [1.354, 9.576, 3.97], [4.91, 8.725, 3.828], [1.148, 9.926, 9.115], [2.149, 6.563, 3.112], [7.377, 6.821, 2.905], [3.525, 1.25, 9.598], [7.138, 5.76, 8.421], [3.783, 9.255, 0.954], [4.726, 5.823, 5.798], [1.737, 3.864, 1.027], [10.148, 7.138, 5.069], [0.147, 3.311, 4.106], [1.276, 6.791, 10.534], [6.404, 10.79, 8.738], [7.444, 8.461, 10.595]], "O": [[7.207, 2.366, 1.377], [6.81, 3.964, 7.376], [4.208, 2.841, 2.867], [8.186, 10.176, 9.704], [10.576, 9.576, 7.609], [5.313, 6.451, 9.309], [5.536, 9.3, 10.403], [8.207, 10.464, 5.714], [6.465, 6.456, 6.548], [0.466, 6.743, 7.647], [0.541, 7.284, 1.694], [10.171, 9.157, 3.902], [4.986, 10.198, 2.296], [8.934, 7.656, 6.624], [3.059, 5.706, 7.059], [9.294, 6.336, 3.446], [9.608, 2.686, 10.27], [1.917, 2.314, 10.526], [4.661, 3.622, 5.735], [5.121, 4.441, 0.42], [4.306, 10.694, 8.215], [6.782, 4.744, 3.324], [1.076, 3.655, 7.857], [10.745, 0.709, 5.289], [3.528, 5.26, 4.123], [1.684, 0.866, 7.976], [5.007, 10.357, 5.243], [8.938, 10.732, 1.773], [8.414, 7.207, 9.251], [9.236, 2.536, 3.598], [0.07, 5.134, 0.13], [6.417, 1.299, 7.028], [4.9, 1.641, 0.198], [5.361, 7.056, 2.356], [2.556, 5.166, 9.831], [0.809, 4.865, 2.864], [1.039, 2.236, 2.143], [0.975, 10.254, 2.035], [10.874, 0.363, 10.426], [4.05, 2.98, 8.425], [8.43, 7.811, 1.331], [2.992, 5.535, 1.416], [9.378, 4.711, 8.449], [2.362, 10.492, 5.526], [6.933, 1.088, 3.805], [1.307, 7.507, 4.974], [2.627, 8.7, 7.87], [2.956, 8.5, 2.916], [3.917, 7.936, 5.748], [10.581, 4.926, 5.502], [2.56, 10.567, 10.705], [3.246, 7.652, 10.604], [9.676, 1.533, 7.716], [6.888, 8.251, 4.41], [8.865, 4.687, 1.452], [7.418, 4.348, 10.012], [7.056, 1.711, 9.611], [0.045, 8.308, 9.929], [6.242, 8.994, 7.596], [1.882, 2.622, 5.129]]}}, "run_times": ["r²SCAN response to a field in our DFT code, 4 runs (100 atoms): 27 to 31 s each on one H100."]}